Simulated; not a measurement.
{"formula": "BaYOsO6", "space_group": "P312", "property": "refractive index and optical absorption", "method": {"name": "r²SCAN by independent particles, moved to HSE06's gap, without excitons, local fields, phonons or spin–orbit coupling", "program": "dft", "known_error": "In our test on PbTe, whose gap spin–orbit coupling nearly closes, this method falsely made it a solar cell of 28% efficiency."}, "notes": ["Spin–orbit coupling, which is left out, may change the gap and this spectrum.", "The onsets share the error of HSE06's gap. In our one test on a magnet of a 4d or 5d metal HSE06's gap was about 2 eV wider than the measured one, and in 44 magnetic insulators of 3d metals it missed by 0.7 eV on average.", "Coordinates of k are in the reciprocal axes of the conventional cell.", "The remaining notes are on the crystal's structure and ground state.", "The ground state's two gaps alone don't show whether spin–orbit coupling has inverted the bands.", "The magnetic orders were compared without spin–orbit coupling, which is strong on Os, and can change which is lowest.", "r²SCAN can choose the wrong magnetic order, or give one to a crystal that really has none."], "caution": "Some of these results are doubtful; see the notes after them.", "values": {"refractive_index_at_long_wavelengths": 2.52, "electronic_permittivity": 6.37, "refractive_index_at_589_nm": 1.53, "refractive_index_at_589_nm_by_polarisation": {"across c": 1.39, "along c": 1.78}, "birefringence_at_long_wavelengths": 0.402, "birefringence_at_589_nm": 0.786, "abbe_number": null, "onset_of_direct_absorption_at_1_per_μm_eV": 1.46, "onset_above_band_gap_eV": 0.16, "onset_of_direct_absorption_at_10_per_μm_eV": 1.46, "direct_absorption_at_589_nm_per_μm": 0, "efficiency_of_an_ideal_solar_cell_0.5_μm_thick_by_direct_absorption_percent": 15.4}, "structure": {"cell": {"a": 5.57, "c": 5.55}, "sites": [["Ba", "1a", 0, 0, 0], ["Y", "1d", "1/3", "2/3", 0.5], ["Os", "1f", "2/3", "1/3", 0.5], ["O", "6l", 0.4002, 0.0464, 0.6954]], "relaxed_in": "r²SCAN", "starting_structure": "a calculated one from the Alexandria database"}, "ground_state": {"method": "r²SCAN", "program": "dft", "energy_above_hull_meV_per_atom": 89, "magnetic_order": "ferromagnetic"}, "notes_on_the_results": {"notes": ["Spin–orbit coupling takes much of r²SCAN's gap, so this spectrum, which lacks it, may be far from the real one.", "Every transition is moved up by 1.21 eV, which makes the least direct gap 1.46 eV, as in HSE06. The band gap in HSE06 is 1.29 eV, and without phonons nothing is absorbed between the two.", "The transition across r²SCAN's least direct gap, at a point near k = (0.28, −0.01, 0.04), is weak: its Kane energy 2|p|²/m is 0.07 eV, as a mean over polarisations (0.10 across c and 0.00 along c). No transition at that point up to 3.0 eV higher has a mean Kane energy of 1 eV. But absorption is strong just above that gap, so the transition across the least direct gap doesn't describe the edge.", "Up to 8 eV, the mean ε₂, smoothed by 0.1 eV, has peaks of 12 at 1.6 eV, 8.0 at 4.4 eV and 2.5 at 5.9 eV.", "The mean index rises by 1.6098 from 656 to 486 nm, for an Abbe number of 0.3, which doesn't count, since the crystal absorbs at or near those wavelengths.", "Sunlight (AM1.5G) offers 36.0 mA/cm² above the band gap of 1.29 eV, of which a film 500 nm thick on a mirror, with no reflection at its front, absorbs 17.1 by direct transitions. With only the radiative loss of a perfect absorber with that gap, a film's efficiency would be 15.4%. That is as uncertain as the absorption near the edge.", "The shift exceeds the gap that it corrects, so the strength of the absorption near the edge is uncertain. Where that absorption is strong, the index is uncertain too, even at long wavelengths. In a magnet one shift for all transitions is crude, and those within an ion's own shell, which colour many such crystals, are missing. Its magnetic order, with its orbitals, has less symmetry than the given structure, and so adds to any difference between polarisations. Domains, or warmth, would average that part out. If p, d or f levels of Os form a band edge, spin–orbit coupling mixes them, which can brighten a weak or forbidden transition, though not one that parity forbids.", "The order of its spins splits polarisations that the given structure makes alike, so the spread of the onsets is unsure, and the birefringence may owe something to that order.", "HSE06 can hold up moments and open a false gap in a compound of a 4d or 5d metal that is really a metal, as many ruthenates and molybdates are.", "The remaining notes are on the crystal's structure and ground state.", "A distortion to a lower symmetry strains the crystal by up to 0.6% and shifts atoms by up to 0.05 Å, which is averaged out in the structure that is given.", "Without a U, the gap in r²SCAN of a compound with moments on an open d shell can be several times too narrow."]}, "run_times": {"this_property": ["HSE06 single point with band energies (9 atoms, 45 k-points, bands at 11 k-points, spin-polarised): 45 s on 16 vCPUs (Intel Xeon).", "r²SCAN single point with independent-particle optics (9 atoms, 300 k-points, 83 bands, k·p interpolation between the k-points, spin-polarised): 93 s on 16 vCPUs (Intel Xeon).", "r²SCAN single point with independent-particle optics (9 atoms, 300 k-points, 1 k-point for the optics, 27 empty bands, spin-polarised): 55 s on 16 vCPUs (Intel Xeon).", "Together these used 51 vCPU-minutes."]}}